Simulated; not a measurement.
{"formula": "SrSn2Sb", "space_group": "P4/mmm", "property": "Mössbauer parameters", "of": {"nucleus": "121Sb"}, "method": {"name": "r²SCAN+rVV10", "program": "dft", "known_error": "In our tests its isomer shifts missed 16 measured ones by 0.5 mm/s on average, and its quadrupole couplings missed 83 measured ones of various elements, three of them Sb's, by 10% in the median."}, "notes": ["The parameters are for atoms at rest. Velocities are for the γ ray of 37.13 keV. The coupling is eQVzz, for the ground level's tabulated quadrupole moment Q of −543 mb (Stone, IAEA, INDC(NDS)-0833, 2021).", "The isomer shift is against InSb, from the density at the nucleus by a straight line that is fitted to the measured shifts of 16 sites. In our tests that line put InSb itself at +0.47 mm/s, and not at zero. How well it ranks similar crystals hasn't been tested.", "Spin–orbit coupling is left out, which can move the gradients at and beside Sn and Sb. In our tests it moved some heavy elements' by next to nothing, and Bi's in Bi₂Se₃ by over half."], "structure": {"cell": {"a": 4.723, "c": 5.079}, "sites": [["Sr", "1a", 0, 0, 0], ["Sn", "2e", 0, 0.5, 0.5], ["Sb", "1c", 0.5, 0.5, 0]], "relaxed_in": "r²SCAN+rVV10", "starting_structure": "a calculated one from the Alexandria database"}, "values": {"sites": {"Sb": {"isomer_shift_mm_per_s": -1.82, "quadrupole_coupling_mm_per_s": -11.79, "Vzz_1e21_V_per_m2": 26.9, "asymmetry": 0, "Vzz_axis": "along c"}}}, "ground_state": {"method": "r²SCAN+rVV10", "program": "dft", "energy_above_hull_meV_per_atom": 134, "magnetic_order": "none"}, "notes_on_the_results": {"notes": ["By Löwdin's projections, Sb's valence shell holds 1.63 s and 3.32 p electrons, of which the p orbital along the axis of Vzz holds 0.95 electrons, and the two across it 1.18 each on average. These counts move charge from anions to cations, so they compare only between sites with like neighbours, and to about 0.03 electron. In our tests such counts followed large changes of a gradient, but not always those of about 10%. In a few test crystals an s electron was worth about −19 mm/s of shift, and a p electron +1."]}, "run_times": {"this_property": ["r²SCAN+rVV10 single point with electric field gradients, 2 runs (4 atoms): 9 s (3,528 k-points) and 13 s (8,670 k-points) on 16 vCPUs (Intel Xeon).", "r²SCAN+rVV10 single point (4 atoms, 1,764 k-points): 20 s on 4 vCPUs (AMD EPYC).", "Together these used 7.2 vCPU-minutes."]}}